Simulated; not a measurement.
{"formula": "CaCuSn2", "space_group": "P2_1/m", "property": "electric field gradients and quadrupole couplings", "method": {"name": "r²SCAN", "program": "dft", "known_error": "In our tests on 74 crystals, 83 quadrupole couplings of various elements lay typically 10% from the measured ones, and within 25% four times in five, though small ones can be far off."}, "notes": ["The gradients are for atoms at rest. Vzz is the tensor's principal value of largest size. A coupling is the size of eQVzz/h, for the isotope's tabulated quadrupole moment Q (Stone, IAEA, INDC(NDS)-0833, 2021). A site's number counts its element's sites in the structure's order.", "Spin–orbit coupling is left out, which can move the gradients at and beside Sn. In our tests it moved some heavy elements' by next to nothing, and Bi's in Bi₂Se₃ by over half."], "caution": "Some of these results are doubtful; see the notes after them.", "structure": {"cell": {"a": 4.434, "b": 4.451, "c": 9.931, "beta": 102.56}, "sites": [["Ca", "2e", 0.1138, 0.25, 0.2156], ["Cu", "2e", 0.3277, 0.25, 0.6541], ["Sn", "2e", 0.4436, 0.25, 0.9133], ["Sn", "2e", 0.7503, 0.25, 0.4977]], "relaxed_in": "r²SCAN", "starting_structure": "a calculated one from the Alexandria database"}, "values": {"sites": {"Ca": {"Vzz_1e21_V_per_m2": 0.92, "asymmetry": 0.92, "isotope": "43Ca", "quadrupole_coupling_size_MHz": 0.906, "highest_NQR_line_MHz": 0.177}, "Cu": {"Vzz_1e21_V_per_m2": -1.44, "asymmetry": 0.33, "Vzz_axis": "towards a neighbouring Sn", "isotope": "63Cu", "quadrupole_coupling_size_MHz": 7.66, "highest_NQR_line_MHz": 3.9}, "Sn1": {"Vzz_1e21_V_per_m2": 8.17, "asymmetry": 0.66}, "Sn2": {"Vzz_1e21_V_per_m2": -16.2, "asymmetry": 0.04}}}, "ground_state": {"method": "r²SCAN", "program": "dft", "energy_above_hull_meV_per_atom": 20, "magnetic_order": "none"}, "notes_on_the_results": {"notes": ["By Löwdin's projections, Cu's d orbitals hold 9.75 electrons, and dxy + dx²−y² − (dxz + dyz)/2 − dz² is 0.00, with z along the axis of Vzz. These counts move charge from anions to cations, so they compare only between sites with like neighbours, and to about 0.03 electron. A positive imbalance makes Vzz more positive, but uneven p orbitals, which aren't counted, often outweigh it.", "At Ca, Sn1 and Sn2, a coarser mesh of k-points may change the gradient by up to a quarter, or by 0.04 × 10²¹ V/m² where it is small.", "Where the asymmetry is near 1, Vzz's sign and axis say little."]}, "run_times": {"this_property": ["r²SCAN single point with electric field gradients, 2 runs (8 atoms): 17 s (1,008 k-points) and 42 s (2,100 k-points) on 16 vCPUs.", "r²SCAN single point (8 atoms, 480 k-points): 34 s on 16 vCPUs (AMD EPYC).", "Together these used 25 vCPU-minutes."]}}